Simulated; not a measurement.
{"formula": "La2NiPd3Al4", "space_group": "P-4m2", "property": "electric field gradients and quadrupole couplings", "method": {"name": "r²SCAN", "program": "our DFT code", "known_error": "In our tests on 74 crystals, 83 quadrupole couplings of various elements lay typically 10% from the measured ones, and within 25% four times in five, though small ones can be far off."}, "notes": ["The gradients are for atoms at rest. Vzz is the tensor's principal value of largest size. A coupling is the size of eQVzz/h, for the isotope's tabulated quadrupole moment Q (Stone, IAEA, INDC(NDS)-0833, 2021). A site's number counts its element's sites in the structure's order.", "The gradient at Ni is less sure than the known error says. In our repeats of gradients over 0.3 × 10²¹ V/m² that passed our other checks, our DFT code's and VASP's sizes differed by over a quarter at 17 of 48 sites of Ni and 12 of 44 of Ir, against 4% of all others."], "caution": "Some of these results are doubtful; see the notes after them.", "structure": {"cell": {"a": 4.394, "c": 9.984}, "sites": [["La", "2g", 0, 0.5, 0.2418], ["Ni", "1a", 0, 0, 0], ["Pd", "1b", 0.5, 0.5, 0], ["Pd", "2g", 0, 0.5, 0.632], ["Al", "1c", 0.5, 0.5, 0.5], ["Al", "1d", 0, 0, 0.5], ["Al", "2g", 0, 0.5, 0.886]], "relaxed_in": "r²SCAN", "starting_structure": "a calculated one from the Alexandria database"}, "values": {"sites": {"La": {"Vzz_1e21_V_per_m2": 3.68, "asymmetry": 0.66, "isotope": "139La", "quadrupole_coupling_size_MHz": 18.3, "highest_NQR_line_MHz": 3.75}, "Ni": {"Vzz_1e21_V_per_m2": 1.65, "asymmetry": 0.0, "isotope": "61Ni", "quadrupole_coupling_size_MHz": 6.47, "highest_NQR_line_MHz": 3.23}, "Pd1": {"Vzz_1e21_V_per_m2": 11.2, "asymmetry": 0.0, "isotope": "105Pd", "quadrupole_coupling_size_MHz": 179, "highest_NQR_line_MHz": 53.8}, "Pd2": {"Vzz_1e21_V_per_m2": 0.11, "asymmetry": 0.87, "isotope": "105Pd", "quadrupole_coupling_size_MHz": 1.81, "highest_NQR_line_MHz": 0.489}, "Al1": {"Vzz_1e21_V_per_m2": -0.13, "asymmetry": 0.0, "Vzz_axis": "along c", "isotope": "27Al", "quadrupole_coupling_size_MHz": 0.449, "highest_NQR_line_MHz": 0.135}, "Al2": {"Vzz_1e21_V_per_m2": -0.06, "asymmetry": 0.0, "Vzz_axis": "along c", "isotope": "27Al", "quadrupole_coupling_size_MHz": 0.219, "highest_NQR_line_MHz": 0.066}, "Al3": {"Vzz_1e21_V_per_m2": -0.42, "asymmetry": 0.6, "Vzz_axis": "along c (towards a neighbouring Pd)", "isotope": "27Al", "quadrupole_coupling_size_MHz": 1.48, "highest_NQR_line_MHz": 0.418}}}, "ground_state": {"method": "r²SCAN", "program": "our DFT code", "energy_above_hull_meV_per_atom": 50, "magnetic_order": "none"}, "notes_on_the_results": {"notes": ["At Al2, a coarser mesh of k-points changes the gradient by 25%.", "By Löwdin's projections, Al1's p orbital along the axis of Vzz holds 0.75 electrons, and the two across it 0.73 each on average; Al2's p orbital along the axis of Vzz holds 0.74 electrons, and the two across it 0.73 each on average; Al3's p orbital along the axis of Vzz holds 0.79 electrons, and the two across it 0.76 each on average. These counts move charge from anions to cations, so they compare only between sites with like neighbours, and to about 0.03 electron. In our tests an imbalance of under 0.2 electron followed the gradient poorly.", "The gradient at Pd1 and Pd2 is what is left of large parts that cancel. In our repeats of gradients over 0.3 × 10²¹ V/m² that passed our other checks, our DFT code's and VASP's sizes differed by over a quarter at 3 of 36 sites of Pd and 12 of 55 of Pt.", "At La, Ni, Pd1 and Pd2, a coarser mesh of k-points may change the gradient by up to a quarter, or by 0.04 × 10²¹ V/m² where it is small.", "Where the asymmetry is near 1, Vzz's sign and axis say little."]}, "run_times": {"this_property": ["Our DFT code, r²SCAN single point with electric field gradients (10 atoms, 2,028 k-points): 29 s on 16 vCPUs (AMD EPYC).", "Our DFT code, r²SCAN single point with electric field gradients (10 atoms, 968 k-points): 30 s on 4 vCPUs (AMD EPYC).", "Our DFT code, r²SCAN single point (10 atoms, 486 k-points): 45 s on 4 vCPUs (AMD EPYC).", "Together these used 13 vCPU-minutes."]}}